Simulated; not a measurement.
{"series": "The ions of TiHFₙ, in the gas", "what_changes": "the number of F ligands, n", "about": "These values are gathered from the members' own records, and the series may have further members that aren't given here. A pair of members is compared in the methods that have both. The methods disagree on it if two put it in opposite orders, each by more than any stated margin, and it's otherwise too close to tell if one is within that margin. Signs are counted likewise. A percentage is null where the mean size is within the margin. Agreement between methods doesn't show that they're right.", "quantities": [{"quantity": "the vertical ionisation energy, in eV", "methods_and_checks": ["Single points in PySCF, in a triple-zeta basis with diffuse functions (quadruple zeta for CCSD(T)), on ωB97X-D3(BJ) structures, with a shared spin–orbit shift and, unless the value is vertical, zero-point energy. A member may never have been made. The check that follows covers only the members that are marked as within it. On 24 measured vertical ionisation energies of transition metals' compounds (d⁰ and d¹⁰ halides and oxides, metallocenes and two carbonyls), ωB97M-V is off by a mean of 0.22 eV (2.3%), which passes the limit of 5% that was set beforehand, as do its trends."], "members": [{"member": "TiH", "ωB97M-V": 6.52, "PBE0-D3(BJ)": 6.71, "r²SCAN-D4": 6.87, "B2GP-PLYP-D3(BJ)": 6.53, "CCSD(T)": 6.57}, {"member": "TiHF", "ωB97M-V": 7.84, "PBE0-D3(BJ)": 7.9, "r²SCAN-D4": 7.88, "B2GP-PLYP-D3(BJ)": 7.88, "CCSD(T)": 7.85}, {"member": "TiHF2", "ωB97M-V": 9.46, "PBE0-D3(BJ)": 9.41, "r²SCAN-D4": 9.12, "B2GP-PLYP-D3(BJ)": 9.4, "CCSD(T)": 9.36}, {"member": "TiHF3", "ωB97M-V": 12.6, "PBE0-D3(BJ)": 12.29, "r²SCAN-D4": 12.09, "B2GP-PLYP-D3(BJ)": 12.28, "CCSD(T)": 12.42}], "agreement": {"margin": 0.05, "all methods": {"on_each_member's_sign": {"agree": 4, "disagree": 0}, "on_each_pair's_order": {"agree": 6, "disagree": 0}}, "PBE0-D3(BJ) against ωB97M-V": {"on_each_member's_sign": {"agree": 4, "disagree": 0}, "on_each_pair's_order": {"agree": 6, "disagree": 0}, "mean_difference": -0.0275, "mean_absolute_difference_as_percent_of_the_mean_size": 1.7, "mean_absolute_difference_in_changes_between_members_as_percent_of_their_mean_size": 8.1}, "r²SCAN-D4 against ωB97M-V": {"on_each_member's_sign": {"agree": 4, "disagree": 0}, "on_each_pair's_order": {"agree": 6, "disagree": 0}, "mean_difference": -0.115, "mean_absolute_difference_as_percent_of_the_mean_size": 3.4, "mean_absolute_difference_in_changes_between_members_as_percent_of_their_mean_size": 14.9}, "B2GP-PLYP-D3(BJ) against ωB97M-V": {"on_each_member's_sign": {"agree": 4, "disagree": 0}, "on_each_pair's_order": {"agree": 6, "disagree": 0}, "mean_difference": -0.0825, "mean_absolute_difference_as_percent_of_the_mean_size": 1.2, "mean_absolute_difference_in_changes_between_members_as_percent_of_their_mean_size": 5.8}, "CCSD(T) against ωB97M-V": {"on_each_member's_sign": {"agree": 4, "disagree": 0}, "on_each_pair's_order": {"agree": 6, "disagree": 0}, "mean_difference": -0.055, "mean_absolute_difference_as_percent_of_the_mean_size": 0.9, "mean_absolute_difference_in_changes_between_members_as_percent_of_their_mean_size": 4.0}}}, {"quantity": "the adiabatic ionisation energy, in eV", "methods_and_checks": ["Single points in PySCF, in a triple-zeta basis with diffuse functions (quadruple zeta for CCSD(T)), on ωB97X-D3(BJ) structures, with a shared spin–orbit shift and, unless the value is vertical, zero-point energy. A member may never have been made. Each ion has the lowest form that any start reached. Other isomers weren't searched for, and may lie lower. The check that follows covers only the members that are marked as within it. On 23 measured adiabatic ionisation energies of transition metals' compounds (small oxides, carbonyls, Cp compounds and three monofluorides), ωB97M-V is off by a mean of 0.22 eV (2.9%), which passes the limit of 5% that was set beforehand, as do its trends."], "members": [{"member": "TiH", "ωB97M-V": 6.5, "PBE0-D3(BJ)": 6.7, "r²SCAN-D4": 6.85, "B2GP-PLYP-D3(BJ)": 6.52, "CCSD(T)": 6.56}, {"member": "TiHF", "ωB97M-V": 7.61, "PBE0-D3(BJ)": 7.65, "r²SCAN-D4": 7.64, "B2GP-PLYP-D3(BJ)": 7.65, "CCSD(T)": 7.61}, {"member": "TiHF2", "ωB97M-V": 9.05, "PBE0-D3(BJ)": 8.98, "r²SCAN-D4": 8.72, "B2GP-PLYP-D3(BJ)": 8.99, "CCSD(T)": 8.96}, {"member": "TiHF3", "note": "TiHF3⁺ has 1 stretched or broken Ti–H bond (2.90 Å) and 1 new F–H contact at a bonding distance (0.94 Å). So this value isn't comparable with an intact ion's.", "ωB97M-V": 9.36, "PBE0-D3(BJ)": 9.41, "r²SCAN-D4": 9.78, "B2GP-PLYP-D3(BJ)": 9.45, "CCSD(T)": 9.53}], "agreement": {"margin": 0.05, "all methods": {"on_each_member's_sign": {"agree": 4, "disagree": 0}, "on_each_pair's_order": {"agree": 6, "disagree": 0}}, "PBE0-D3(BJ) against ωB97M-V": {"on_each_member's_sign": {"agree": 4, "disagree": 0}, "on_each_pair's_order": {"agree": 6, "disagree": 0}, "mean_difference": 0.055, "mean_absolute_difference_as_percent_of_the_mean_size": 1.1, "mean_absolute_difference_in_changes_between_members_as_percent_of_their_mean_size": 8.2}, "r²SCAN-D4 against ωB97M-V": {"on_each_member's_sign": {"agree": 4, "disagree": 0}, "on_each_pair's_order": {"agree": 6, "disagree": 0}, "mean_difference": 0.117, "mean_absolute_difference_as_percent_of_the_mean_size": 3.5, "mean_absolute_difference_in_changes_between_members_as_percent_of_their_mean_size": 25.6}, "B2GP-PLYP-D3(BJ) against ωB97M-V": {"on_each_member's_sign": {"agree": 4, "disagree": 0}, "on_each_pair's_order": {"agree": 6, "disagree": 0}, "mean_difference": 0.0225, "mean_absolute_difference_as_percent_of_the_mean_size": 0.6, "mean_absolute_difference_in_changes_between_members_as_percent_of_their_mean_size": 4.7}, "CCSD(T) against ωB97M-V": {"on_each_member's_sign": {"agree": 4, "disagree": 0}, "on_each_pair's_order": {"agree": 6, "disagree": 0}, "mean_difference": 0.035, "mean_absolute_difference_as_percent_of_the_mean_size": 1.0, "mean_absolute_difference_in_changes_between_members_as_percent_of_their_mean_size": 8.4}}}, {"quantity": "the adiabatic electron affinity, in eV", "methods_and_checks": ["Single points in PySCF, in a triple-zeta basis with diffuse functions (quadruple zeta for CCSD(T)), on ωB97X-D3(BJ) structures, with a shared spin–orbit shift and, unless the value is vertical, zero-point energy. A member may never have been made. Each ion has the lowest form that any start reached. Other isomers weren't searched for, and may lie lower. The check that follows covers only the members that are marked as within it. On 36 measured adiabatic electron affinities of transition metals' compounds (mostly oxides and carbonyls, with only two halides), ωB97M-V is off by a mean of 0.20 eV (9.8%), which passes the limit of 12% that was set beforehand, as do its trends."], "members": [{"member": "TiH", "note": "It's within the check.", "ωB97M-V": 0.67, "PBE0-D3(BJ)": 0.57, "r²SCAN-D4": 0.54, "B2GP-PLYP-D3(BJ)": 0.63, "CCSD(T)": 0.83}, {"member": "TiHF", "note": "The quartet of TiHF⁻ lies too close to its doublet to be sure of its spin. In ωB97M-V, TiHF⁻ is a mixture of spins (⟨S²⟩ is 1.05, against 0.75 for a pure doublet), and no energy is corrected for that.", "ωB97M-V": 0.67, "PBE0-D3(BJ)": 0.65, "r²SCAN-D4": 0.65, "B2GP-PLYP-D3(BJ)": 0.56, "CCSD(T)": 0.75}, {"member": "TiHF2", "ωB97M-V": 1.14, "PBE0-D3(BJ)": 1.15, "r²SCAN-D4": 1.06, "B2GP-PLYP-D3(BJ)": 1.06, "CCSD(T)": 1.07}, {"member": "TiHF3", "ωB97M-V": 1.69, "PBE0-D3(BJ)": 1.55, "r²SCAN-D4": 1.22, "B2GP-PLYP-D3(BJ)": 1.57, "CCSD(T)": 1.58}], "agreement": {"margin": 0.05, "all methods": {"on_each_member's_sign": {"agree": 4, "disagree": 0}, "on_each_pair's_order": {"agree": 5, "disagree": 1}}, "PBE0-D3(BJ) against ωB97M-V": {"on_each_member's_sign": {"agree": 4, "disagree": 0}, "on_each_pair's_order": {"agree": 5, "disagree": 0, "too_close_to_tell": 1}, "mean_difference": -0.0625, "mean_absolute_difference_as_percent_of_the_mean_size": 6.5, "mean_absolute_difference_in_changes_between_members_as_percent_of_their_mean_size": 15.0}, "r²SCAN-D4 against ωB97M-V": {"on_each_member's_sign": {"agree": 4, "disagree": 0}, "on_each_pair's_order": {"agree": 5, "disagree": 0, "too_close_to_tell": 1}, "mean_difference": -0.175, "mean_absolute_difference_as_percent_of_the_mean_size": 16.8, "mean_absolute_difference_in_changes_between_members_as_percent_of_their_mean_size": 39.7}, "B2GP-PLYP-D3(BJ) against ωB97M-V": {"on_each_member's_sign": {"agree": 4, "disagree": 0}, "on_each_pair's_order": {"agree": 5, "disagree": 0, "too_close_to_tell": 1}, "mean_difference": -0.0875, "mean_absolute_difference_as_percent_of_the_mean_size": 8.4, "mean_absolute_difference_in_changes_between_members_as_percent_of_their_mean_size": 7.6}, "CCSD(T) against ωB97M-V": {"on_each_member's_sign": {"agree": 4, "disagree": 0}, "on_each_pair's_order": {"agree": 5, "disagree": 0, "too_close_to_tell": 1}, "mean_difference": 0.015, "mean_absolute_difference_as_percent_of_the_mean_size": 10.1, "mean_absolute_difference_in_changes_between_members_as_percent_of_their_mean_size": 27.2}}}, {"quantity": "the peak of the total cross section for ionisation by electrons, in Å²", "methods_and_checks": ["The binary-encounter-Bethe (BEB) model, on PySCF's Hartree–Fock orbitals with its threshold moved to DFT's ionisation energy, or on G₀W₀'s levels from ωB97X-D3(BJ). Both have core potentials beyond Ne. On 1 measured peak cross section of a transition metal's compound, BEB on Hartree–Fock's levels is off by 0.30 Å² (2.0%), but that is too few to judge."], "members": [{"member": "TiH", "BEB on Hartree–Fock's levels": 5.54, "BEB on G₀W₀'s levels": 6.07}, {"member": "TiHF", "BEB on Hartree–Fock's levels": 5.14, "BEB on G₀W₀'s levels": 5.96}, {"member": "TiHF2", "BEB on Hartree–Fock's levels": 5.51, "BEB on G₀W₀'s levels": 6.37}, {"member": "TiHF3", "BEB on Hartree–Fock's levels": 5.91, "BEB on G₀W₀'s levels": 7.09}], "agreement": {"BEB on G₀W₀'s levels against BEB on Hartree–Fock's levels": {"on_each_member's_sign": {"agree": 4, "disagree": 0}, "on_each_pair's_order": {"agree": 5, "disagree": 1}, "mean_difference": 0.848, "mean_absolute_difference_as_percent_of_the_mean_size": 15.3, "mean_absolute_difference_in_changes_between_members_as_percent_of_their_mean_size": 85.0}}}, {"quantity": "the mean static electronic polarisability, in Å³", "methods_and_checks": ["ωB97M-V without its VV10 term, in PySCF, with all electrons in x2c-TZVPPall and diffuse functions. The polarisability is the electronic part alone, from the dipole in small static fields. The check that follows covers only the members that are marked as within it. On 16 measured polarisabilities (of hydrides, halides, three metallocenes and OsO4), ωB97M-V is off by a mean of 0.31 Å³ (3.6%), which passes the limit of 6% that was set beforehand, as do its trends."], "members": [{"member": "TiH", "ωB97M-V": 15.3}, {"member": "TiHF", "ωB97M-V": 8.53}, {"member": "TiHF2", "ωB97M-V": 5.64}, {"member": "TiHF3", "ωB97M-V": 5.3}]}]}